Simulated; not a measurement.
{"formula": "LaMnGaO5", "space_group": "Pbam", "property": "electronic permittivity and Born charges", "method": {"name": "HSE06 perturbation theory, with the ions held, on the structure from r²SCAN+U (U = 1.7 eV on Mn), in its magnetic order", "program": "dft", "known_error": "In our tests of HSE06 on 15 magnetic insulators, beside four in which it gave no value or didn't finish, the electronic permittivity was typically 6% from the measured one, and no crystal's mean error was much over 10%, except in two compounds of Eu, whose values were 20 and 51% too high."}, "notes": ["The indices and the reflectance, at normal incidence, hold well below the gap and above the vibrations, and the polarisability is by Clausius and Mossotti's relation. A single permittivity is a mean over directions, and the single index and the reflectance follow from the mean electronic permittivity. The principal indices are listed lowest first, and the birefringence is their spread.", "Tensors have x along a and y in the plane of a and b, and a Born tensor is that of the atom at its site's listed position, with a row for each direction of the field. An element's sites are numbered in the structure's order.", "The structure's stability wasn't tested in HSE06.", "The remaining notes are on the crystal's structure and ground state.", "In our tests on oxides, the gap in r²SCAN with a U missed measured ones by 0.5 eV on average, and was about as often too wide as too narrow.", "r²SCAN+U can choose the wrong magnetic order, or give one to a crystal that really has none."], "values": {"electronic_permittivity": 4.79, "refractive_index": 2.19, "principal_refractive_indices": [2.05, 2.245, 2.263], "birefringence": 0.213, "reflectance_below_the_gap": 0.139, "electronic_polarisability_Å3_per_formula_unit": 12.7, "electronic_permittivity_tensor": [[4.2, 0, 0], [0, 5.04, 0], [0, 0, 5.12]], "born_charges_e": [{"site": "La", "mean": 4.12, "tensor": [[4.54, 0.62, 0], [0.9, 4.27, 0], [0, 0, 3.55]]}, {"site": "Mn", "mean": 4.01, "tensor": [[2.46, -0.62, 0], [-0.53, 3.9, 0], [0, 0, 5.66]]}, {"site": "Ga", "mean": 3.5, "tensor": [[3.11, -0.34, 0], [-0.05, 4.1, 0], [0, 0, 3.3]]}, {"site": "O1", "mean": -2.46, "tensor": [[-1.9, 0.16, 0], [-0.01, -2.81, 0], [0, 0, -2.66]]}, {"site": "O2", "mean": -2.27, "tensor": [[-1.77, -0.1, 0], [-0.08, -2.0, 0], [0, 0, -3.04]]}, {"site": "O3", "mean": -2.28, "tensor": [[-2.54, -0.78, 0], [-0.84, -1.22, 0], [0, 0, -3.08]]}, {"site": "O4", "mean": -2.32, "tensor": [[-1.95, 0.49, -0.02], [0.48, -3.13, 0.18], [0.08, 0.21, -1.87]]}]}, "structure": {"cell": {"a": 7.64, "b": 8.685, "c": 5.731}, "sites": [["La", "4g", 0.1416, 0.3288, 0], ["Mn", "4e", 0, 0, 0.2572], ["Ga", "4h", 0.1092, 0.6426, 0.5], ["O", "4f", 0, 0.5, 0.2805], ["O", "4g", 0.1503, 0.0504, 0], ["O", "4h", 0.1551, 0.065, 0.5], ["O", "8i", 0.0955, 0.7957, 0.2545]], "relaxed_in": "r²SCAN+U (U = 1.7 eV on Mn)", "starting_structure": "a guess, made by putting other elements into another crystal's structure, and relaxing or resizing it with learned potentials"}, "ground_state": {"method": "r²SCAN+U", "program": "dft", "energy_above_hull_meV_per_atom": 0, "magnetic_order": "antiferromagnetic"}, "run_times": {"this_property": ["HSE06 single point (64 atoms, 8 k-points, spin-polarised): 3.3 min on 16 vCPUs (Intel Xeon).", "HSE06 DFPT permittivity and Born charges with their ground state (64 atoms, 8 k-points, further k-points of its own for the field's response, spin-polarised): 29 min on 32 vCPUs (Intel Xeon).", "Together these used 16 vCPU-hours."]}}